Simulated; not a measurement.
{"formula": "V6Cr5Ga", "space_group": "Immm", "property": "plasma frequency and Fermi velocity", "method": {"name": "r²SCAN", "program": "The DFT code and BoltzTraP2 26.3.1", "known_error": "In our tests on 28 metals, its plasma frequencies missed the measured ones by 13% in the median and were mostly too high, most of all in the magnets Fe and FeSn, at 1.7 and 2.6 times the measured."}, "notes": ["BoltzTraP2 interpolated the bands from 578 irreducible k-points. The sums over the Fermi surface are at 300 K, without spin–orbit coupling. The plasma frequency is Drude's, unscreened. All electrons are taken to have one mean free path λ, which isn't calculated. Correlations that make electrons heavier are left out.", "These are the figures of the magnetic order that is given, and can change much with that order.", "The remaining notes are on the crystal's structure and ground state.", "r²SCAN puts the magnetic metals Cr, Fe and Co too low in energy beside many of their compounds, so one that has been made can seem unstable, most of all where that element is among its competing phases.", "r²SCAN can give a metal moments that are too large, or that the real one lacks, and can choose the wrong order."], "values": {"plasma_frequency_eV": 3.21, "rms_fermi_velocity_1e5_m_per_s": 2.36, "resistivity_times_mean_free_path_1e-16_ohm_m2": 12.5, "lowest_plasma_frequency_eV": 3.03, "highest_plasma_frequency_eV": 3.52, "resistivity_times_mean_free_path_along_best_axis_1e-16_ohm_m2": 10.3, "resistivity_times_mean_free_path_along_worst_axis_1e-16_ohm_m2": 14.3, "spin_polarisation_of_current_percent": -30}, "structure": {"cell": {"a": 4.152, "b": 5.955, "c": 12.525}, "sites": [["V", "4g", 0, 0.234, 0], ["V", "8l", 0, 0.2556, 0.3299], ["Cr", "2b", 0, 0.5, 0.5], ["Cr", "4i", 0, 0, 0.1683], ["Cr", "4j", 0.5, 0, 0.3392], ["Ga", "2c", 0.5, 0.5, 0]], "relaxed_in": "r²SCAN", "starting_structure": "a calculated one from the Alexandria database"}, "ground_state": {"method": "r²SCAN", "program": "dft", "energy_above_hull_meV_per_atom": 64, "magnetic_order": "ferrimagnetic"}, "notes_on_the_results": {"notes": ["The plasma frequency is 3.52 eV along b, 3.06 along a and 3.03 along c, with a root mean square of 3.21.", "The resistivity times λ is 10.3 × 10⁻¹⁶ Ω m² along b, 13.9 along a and 14.3 along c, with a harmonic mean of 12.5.", "The mean plasma frequency is 1.90 eV for the majority spin and 2.58 eV for the minority spin, which add in squares. In these sums the two spins have 0.29 and 0.63 states per eV and atom, with root-mean-square velocities of 2.50 and 2.29 × 10⁵ m/s. With one relaxation time, the current's spin polarisation is 30%, in favour of the minority spin."]}, "run_times": {"this_property": ["r²SCAN single point with band energies, 5 runs (12 atoms, 560 k-points, spin-polarised): from 27 s (bands at 93 k-points) to 56 s (bands at 578 k-points) on 16 vCPUs (AMD EPYC), summing to 3.2 min.", "BoltzTraP2, band interpolation and Boltzmann transport, 3 runs (12 atoms, 20 bands): from 6 s (93 irreducible k-points) to 9 s (578 irreducible k-points) on 4 vCPUs (AMD EPYC), summing to 21 s.", "Together these used 53 vCPU-minutes."]}}